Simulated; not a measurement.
{"material": "amorphous Ge₁₆Se₅₄S₃₀", "nominal_atomic_percent": {"Ge": 16.0, "S": 30.0, "Se": 54.0}, "how_its_cells_were_made": "A learned potential (a NEP) cooled 6 melts of about 100 atoms (starting temperature 1200 K) at 0.7 K/ps, under 0.3 GPa, and another, PET-MAD, annealed them. VASP, in r²SCAN+rVV10 without spin, then relaxed each glass's atoms and volume at 0 K. The melts were cooled under a load, which was chosen to bring six trial glasses near their measured densities. So fast a quench leaves more disorder than a real glass has, and the composition may really crystallise or unmix.", "cell": "Number 1 of 6. One cell's values scatter about the glass's.", "atoms_in_the_cell": {"Ge": 16, "S": 30, "Se": 54}, "structure": {"method": "A learned potential's quench, last relaxed in r²SCAN+rVV10 by our DFT code.", "cubic_cell_side_angstrom": 14.488, "positions_angstrom": {"Ge": [[4.1, 1.67, 0.39], [11.34, 2.28, 2.57], [12.65, 6.56, 7.82], [1.01, 4.56, 13.4], [1.4, 13.09, 9.43], [12.43, 8.89, 4.71], [10.37, 0.35, 8.96], [10.05, 4.9, 3.23], [12.72, 14.11, 2.27], [0.62, 4.58, 6.05], [6.37, 4.1, 3.4], [3.79, 1.7, 3.67], [3.68, 0.24, 8.57], [1.64, 7.01, 7.21], [13.26, 11.68, 5.18], [7.39, 1.37, 7.47]], "S": [[3.11, 8.61, 9.62], [8.12, 5.16, 4.34], [7.98, 5.97, 8.21], [12.31, 10.32, 10.55], [11.28, 10.85, 4.57], [13.28, 1.71, 1.64], [12.37, 7.59, 2.85], [10.37, 7.12, 2.85], [9.83, 3.52, 1.48], [11.12, 6.18, 9.45], [9.82, 5.1, 8.2], [5.65, 2.79, 7.63], [11.6, 1.21, 12.22], [14.47, 9.79, 4.84], [12.75, 10.86, 1.13], [4.44, 14.19, 6.53], [3.49, 8.24, 7.61], [11.66, 3.75, 4.25], [14.36, 4.85, 0.84], [0.77, 6.66, 5.16], [10.63, 11.45, 10.8], [0.78, 2.74, 4.79], [8.14, 9.51, 7.73], [2.24, 4.86, 7.53], [2.55, 1.99, 5.53], [1.48, 0.64, 8.49], [3.05, 5.45, 13.71], [4.86, 2.0, 9.36], [6.3, 2.22, 0.42], [1.48, 8.76, 1.31]], "Se": [[7.68, 7.62, 6.71], [7.71, 12.87, 0.34], [6.25, 10.21, 8.69], [11.22, 7.8, 6.4], [10.56, 10.67, 1.38], [10.21, 12.44, 8.83], [14.42, 7.89, 8.63], [9.84, 10.29, 13.67], [5.86, 9.82, 4.49], [4.56, 5.17, 4.51], [1.65, 10.93, 1.37], [12.19, 4.96, 12.61], [14.28, 5.59, 11.62], [13.23, 11.92, 7.56], [3.86, 13.85, 0.91], [14.18, 13.54, 4.06], [7.39, 6.6, 11.22], [6.74, 10.25, 10.96], [9.1, 2.23, 6.05], [6.15, 1.85, 4.05], [13.96, 11.12, 11.86], [1.02, 11.35, 7.89], [6.52, 7.33, 13.27], [6.51, 13.65, 7.05], [10.63, 0.51, 6.59], [2.87, 2.98, 1.91], [8.32, 1.28, 9.66], [12.63, 6.08, 0.12], [1.08, 2.17, 13.06], [7.38, 12.57, 11.16], [6.19, 13.25, 13.05], [3.7, 12.87, 10.05], [6.26, 4.33, 1.0], [5.83, 11.56, 2.98], [3.35, 13.9, 3.22], [13.11, 4.31, 7.28], [2.47, 6.61, 10.42], [7.19, 10.75, 1.14], [9.5, 1.6, 12.81], [2.74, 9.13, 12.89], [12.02, 1.65, 10.1], [3.9, 5.24, 11.68], [2.51, 11.31, 13.57], [3.8, 8.69, 4.17], [7.3, 4.27, 11.29], [3.35, 1.88, 12.63], [12.99, 12.88, 0.27], [10.15, 7.98, 13.37], [14.26, 13.31, 11.12], [4.09, 6.8, 2.86], [10.5, 0.11, 3.0], [8.44, 7.06, 0.16], [0.67, 8.33, 13.78], [9.0, 3.89, 12.96]]}}, "density": {"method": "The volume that VASP's r²SCAN+rVV10 gave after the learned potential's quench.", "known_error": "It was about 4% under the measured density in 32 chalcogenide glasses and films.", "g_per_cm3": 3.49}, "thermal_conductivity": {"method": "Calculated by the harmonic theory of Allen and Feldman, in r²SCAN+rVV10 without spin, by our plane-wave PAW DFT code. That relaxed the cell's atoms again at its volume, to 0.003 eV/Å, and found its force constants by perturbation theory, at 300 eV and Γ. They were interpolated to 4×4×4 wavevectors, with the long-ranged forces of the Born charges. A mode's diffusivity sums its couplings to the others by the heat flux, and we gave that sum's delta function a Gaussian's standard deviation of 0.46 meV, which is four spacings of the lower half of the modes. The modes have Bose–Einstein statistics, and the structure is frozen at every temperature. Anharmonicity, the long free paths of sound waves, any electrons' heat and a film's interfaces are left out.", "known_error": "It usually reads low, and it failed its check on changes. For about 35 chalcogenide glasses and films at room temperature, it gave a median of about 0.75 of the measured value, and 0.6 to 1.15 for eight in ten. Most bulk selenides read about 0.7, as did Ge₂Sb₂Te₅, the best-measured film, while one laboratory's films and two Te-rich glasses mostly read high. It followed the changes among bulk Ge–Ga–Se glasses, but among like tellurides it did worse than assuming none. Other temperatures are unchecked, and many such glasses soften or crystallise below 600 K.", "at_300_k_w_per_m_k": 0.117, "along_x_y_and_z_at_300_k_w_per_m_k": [0.127, 0.119, 0.105], "by_temperature_w_per_m_k": {"100 K": 0.107, "150 K": 0.112, "200 K": 0.115, "250 K": 0.116, "300 K": 0.117, "400 K": 0.118, "500 K": 0.118, "600 K": 0.118}}, "dielectric_response": {"method": "Perturbation theory in r²SCAN+rVV10 by our DFT code, on one shifted k-point, with the ions' part from the harmonic modes at Γ. One soft mode can dominate that part in a cell.", "known_error": "These weren't checked against measurements, and defect levels in a quenched cell's gap can inflate them. In 99 chalcogenide cells the electronic constant was a median 6% above that of a method in VASP, and the static one 9%.", "electronic_dielectric_constant": 5.52, "static_dielectric_constant": 6.69, "mean_born_charges_e": {"Ge": 2.39, "S": -0.73, "Se": -0.3}}, "run_times": ["r²SCAN+rVV10 relaxation, perturbation theory with a field and Allen–Feldman sums in our DFT code (100 atoms): 1,054 s on 16 vCPUs (AMD EPYC)."]}